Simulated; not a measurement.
{"formula": "CaIrIn4", "space_group": "Cmcm", "property": "Bader charges", "method": {"name": "r²SCAN, with Bader's analysis of the density", "program": "our DFT code", "known_error": "In our tests on over 100 crystals, our DFT code's and VASP's mean charges of an element differed by 0.01 e in the median, and by about 0.3 e at most, in perchlorates, where our DFT code's match a calculation with all the electrons."}, "notes": ["Sites are numbered by element in the order of the structure's list, and are given only where an element's atoms differ by 0.05 e or more.", "A Bader charge is not an oxidation state: in a salt it's usually smaller, and in an alloy it also counts how the atoms share the space.", "Our own script averages the atoms' charges, and gives any maximum of the density on a bond between two like atoms of a non-metal or metalloid to those atoms.", "Electrons between the atoms, as in an electride, count as an atom's unless the density has a maximum there.", "The values leave out spin–orbit coupling."], "caution": "The crystal's structure or ground state is in some doubt; see the notes after the results.", "values": {"mean_charges_e": {"Ca": 1.39, "Ir": -1.53, "In": 0.03}, "charges_of_unlike_sites_e": {"In1": -0.33, "In2": -0.03, "In3": 0.25}, "mean_basin_volumes_Å3": {"Ca": 15.0, "Ir": 26.1, "In": 24.8}}, "structure": {"cell": {"a": 4.44, "b": 16.774, "c": 7.53}, "sites": [["Ca", "4c", 0, 0.3692, 0.25], ["Ir", "4c", 0, 0.7261, 0.25], ["In", "4a", 0, 0, 0], ["In", "4c", 0, 0.5663, 0.25], ["In", "8f", 0, 0.1842, 0.0478]], "relaxed_in": "r²SCAN", "starting_structure": "a calculated one from the Alexandria database"}, "ground_state": {"method": "r²SCAN", "program": "our DFT code", "energy_above_hull_meV_per_atom": 24, "magnetic_order": "none"}, "notes_on_the_results": {"notes": ["The remaining notes are on the crystal's structure and ground state.", "The crystal lies 24 meV per atom above another structure of this formula, one from the Materials Project in space group Pmma."]}, "run_times": {"this_property": ["Our DFT code, r²SCAN single point with Bader charges (12 atoms, 360 k-points): 16 s on 16 vCPUs (AMD EPYC)."]}}